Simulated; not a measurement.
{"formula": "La4Au3Zn", "space_group": "Pmm2", "property": "magnetic ground state among collinear orders", "method": {"name": "r²SCAN", "program": "dft", "known_error": "On metals with no moment on V to Ni or in an f shell in our tests, it told rightly whether a magnet has a net moment or is an antiferromagnet in 4 of 7, gave moments to 7 of 18 that have no magnetic order, and made weak magnets' moments several times too large. Its competing phases and elements may have used any of our builds. Put on one zero, their energies agreed within 0.13 meV per atom in nine of ten, but about one magnetic run in fifty ended in another state."}, "notes": ["The moments are spins alone, and a site's is that within a sphere whose radius is about 0.4 of its atom's shortest bond.", "A label such as La1 counts that element's sites, in the structure's order.", "The values with spin–orbit coupling rest on a further run, with no atom moved and the spins started along c. All the others leave it out.", "The polarisation is averaged over about 0.1 eV."], "caution": "Some of these results are doubtful; see the notes after them.", "structure": {"cell": {"a": 4.018, "b": 4.78, "c": 11.542}, "sites": [["La", "1a", 0, 0, 0], ["La", "1b", 0, 0.5, 0.2735], ["La", "1c", 0.5, 0, 0.5015], ["La", "1d", 0.5, 0.5, 0.7714], ["Au", "1a", 0, 0, 0.7212], ["Au", "1b", 0, 0.5, 0.5492], ["Au", "1c", 0.5, 0, 0.2154], ["Zn", "1d", 0.5, 0.5, 0.059]], "relaxed_in": "r²SCAN", "starting_structure": "a calculated one from the Alexandria database"}, "values": {"magnetic_order": "ferromagnetic", "kind_of_order_is_decided_in_this_method": false, "net_moment_μB_per_formula_unit": 0.3, "magnetisation_T": 0.016, "site_moments_μB": {"La1": 0.08}, "spin_polarisation_at_fermi_level_percent": 14, "with_spin_orbit": {"net_spin_moment_μB_per_formula_unit": 0.14}, "without_it_on_the_same_k_points": {"net_spin_moment_μB_per_formula_unit": 0.16}, "list_of_orders": [{"order": "parallel spins", "energy_meV_per_magnetic_atom": 0}, {"order": "no moments", "energy_meV_per_magnetic_atom": 2.8}]}, "ground_state": {"method": "r²SCAN", "program": "dft", "energy_above_hull_meV_per_atom": 16}, "notes_on_the_results": {"notes": ["By their coarse meshes of k-points, the list's energies can be several meV off.", "The magnetic order is undecided, since no order with opposed spins was tried. The values are for parallel spins. DFT often gives a metal weak moments that the real one lacks, so this one's may not be real.", "This is the lowest state found from two collinear starts. The list's distances and energies, per magnetic atom, are from rougher runs with fewer k-points, on the structure relaxed from parallel spins. With the full k-points, and relaxed only where that promised a gain, the best other state lies 5.8 meV per magnetic atom higher. Most of the moment lies outside the spheres of the atoms that count as magnetic, so these energies aren't couplings between those atoms' spins. The atoms that count as magnetic here are 1/4 of the La.", "Its states at the Fermi level have no value with spin–orbit coupling, since the ground state and the further runs with it and without it don't all have the same net moment, which may or may not be the coupling's doing."]}}